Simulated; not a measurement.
{"formula": "CaCo3P2", "space_group": "C2/m", "property": "magnetic ground state among collinear orders", "method": {"name": "r²SCAN", "program": "dft", "known_error": "On metals of V to Ni other than oxides and halides in our tests, it told rightly whether a magnet has a net moment or is an antiferromagnet in 82 of 96, made strong magnets' net moments 14% too large on average, and gave moments to 13 of 22 that have no magnetic order. Its competing phases and elements may have used any of our builds. Put on one zero, their energies agreed within 0.13 meV per atom in nine of ten, but about one magnetic run in fifty ended in another state."}, "notes": ["The moments are spins alone, and a site's is that within a sphere whose radius is about 0.4 of its atom's shortest bond.", "A label such as Co1 counts that element's sites, in the structure's order.", "The polarisation is averaged over about 0.1 eV.", "Moments that are too large can reverse the polarisation's sign, as they do in iron.", "r²SCAN puts the magnetic metals Cr, Fe and Co too low in energy beside many of their compounds, so one that has been made can seem unstable, most of all where that element is among its competing phases.", "In our tests r²SCAN made most magnetic metals' net moments too large, a few by over half. A weak moment can be several times too large, and even a large one may not be real."], "caution": "Some of these results are doubtful; see the notes after them.", "values": {"magnetic_order": "ferromagnetic", "kind_of_order_is_decided_in_this_method": true, "net_moment_μB_per_formula_unit": 2.39, "magnetisation_T": 0.34, "site_moments_μB": {"Co1": 0.92, "Co2": 0.61, "Co3": 1.13}, "spin_polarisation_at_fermi_level_percent": 23, "list_of_orders": [{"order": "parallel spins", "energy_meV_per_magnetic_atom": 0}, {"order": "spins opposed in none of the Co2–Co3 pairs at 2.41 Å, none of the Co2–Co2 pairs at 2.55 Å, all of the Co1–Co1 pairs at 4.72 Å and all of the Co3–Co3 pairs at 5.38 Å", "energy_meV_per_magnetic_atom": 7.2}, {"order": "spins opposed in all of the Co1–Co1 pairs at 4.72 Å and none of the Co3–Co3 pairs at 5.38 Å (1.1 μB on only 2/3 of the Co)", "energy_meV_per_magnetic_atom": 21}, {"order": "spins opposed in all of the Co2–Co3 pairs at 2.41 Å, none of the Co2–Co2 pairs at 2.55 Å, none of the Co1–Co1 pairs at 4.72 Å and none of the Co3–Co3 pairs at 5.38 Å", "energy_meV_per_magnetic_atom": 29}]}, "structure": {"cell": {"a": 14.29, "b": 3.677, "c": 6.825, "beta": 114.44}, "sites": [["Ca", "4i", 0.1534, 0, 0.0628], ["Co", "4i", 0.0398, 0, 0.3722], ["Co", "4i", 0.3177, 0, 0.5668], ["Co", "4i", 0.4118, 0, 0.3448], ["P", "4i", 0.1866, 0, 0.6548], ["P", "4i", 0.4789, 0, 0.8116]], "relaxed_in": "r²SCAN", "starting_structure": "a calculated one from the Alexandria database"}, "ground_state": {"method": "r²SCAN", "program": "dft", "energy_above_hull_meV_per_atom": 64}, "notes_on_the_results": {"notes": ["By their coarse meshes of k-points, the list's energies can be several meV off.", "Another structure of this formula, one from Alexandria in space group C2/m too but with its atoms arranged differently, lies 17 meV per atom below the crystal.", "This is the lowest state found from 35 collinear starts. The list's distances and energies, per Co, are from rougher runs with fewer k-points, on the structure relaxed from parallel spins. With the two compared states relaxed and with the full k-points, the best other state lies 7.3 meV per Co higher. The list leaves out further states, from +21 up."]}}